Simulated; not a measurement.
{"formula": "Na2ThBr6", "space_group": "Pnnm", "property": "spin–orbit splittings at the band edges", "method": {"name": "r²SCAN with spin–orbit coupling", "program": "dft", "known_error": "In our tests on 11 semiconductors with no atom heavier than tellurium, r²SCAN's split-off energies were typically 5% under the measured ones (in Carrier and Wei, arXiv:cond-mat/0403409), while its gaps are usually too narrow, and its spin splittings have had only one test against measurement (Sakano et al., arXiv:1205.3005)."}, "notes": ["The bands, and so the gap, were made self-consistent with spin–orbit coupling, with no atom moved.", "The crystal has an inversion, which with time reversal keeps every level twofold, so no band's spins are split.", "Coordinates of k are in the reciprocal axes of the conventional cell.", "The remaining notes are on the crystal's structure and ground state.", "The gap of a halide in r²SCAN+rVV10 is typically 25 to 35% too narrow, by our tests.", "With spin–orbit coupling a gap in r²SCAN+rVV10 is usually too narrow, so it needn't be nearer the real one than the gap without."], "structure": {"cell": {"a": 6.503, "b": 7.337, "c": 12.426}, "sites": [["Na", "4e", 0, 0, 0.1732], ["Th", "2c", 0, 0.5, 0], ["Br", "4g", 0.2453, 0.1791, 0], ["Br", "8h", 0.2476, 0.6686, 0.1607]], "relaxed_in": "r²SCAN+rVV10", "starting_structure": "a calculated one from the Alexandria database"}, "values": {"r²SCAN_gap_without_the_coupling_eV": 4.37, "r²SCAN_gap_with_the_coupling_eV": 4.26, "valence_top_at": "near k = (0.17, 0, 0)", "conduction_bottom_at": "zone-boundary point k = (0.5, 0.5, 0.5)", "valence_spin_splitting_meV": 0, "valence_spin_splitting_coefficient_α_eV_Å": 0, "conduction_spin_splitting_meV": 0, "conduction_spin_splitting_coefficient_α_eV_Å": 0}, "ground_state": {"method": "r²SCAN+rVV10", "program": "dft", "energy_above_hull_meV_per_atom": 22, "magnetic_order": "none"}, "notes_on_the_results": {"notes": ["Without the coupling, neither edge is a threefold level that lies clear of the other bands, so no split-off energy is given."]}, "run_times": {"this_property": ["r²SCAN single point, 2 runs (18 atoms): 18 s (18 k-points) and 47 s (90 k-points) on 4 vCPUs (Intel Xeon).", "r²SCAN single point with band energies, 2 runs (18 atoms, 18 k-points): 18 s (bands at 18 k-points) and 41 s (bands at 50 k-points) on 4 vCPUs (Intel Xeon).", "r²SCAN+SOC single point with band energies (18 atoms, 18 k-points, with a search for the band edges over many further k-points): 18 s on 16 vCPUs (AMD EPYC).", "Together these used 13 vCPU-minutes."]}}